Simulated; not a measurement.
{"step": "N2H4* + I* → NH2NH* + HI*", "face": "Mo(321)", "about": "Part of a network of reactions for the thermal atomic layer deposition of Mo on itself. The slab was cut from the crystal at rev-vdW-DF2's lattice (a = 3.149 Å), and is 8.2 Å thick, with its lowest 45% of atoms held. It has narrow (110) terraces, between close-packed steps. In rev-vdW-DF2's tests of this slab with Cl, CO and an adatom, a finer k-mesh than the energies' moved an energy of adsorption by up to 0.02 eV (0.9%), a wider cell (where the site was the same) by 0.010 eV (0.5%), and more held layers by 0.007 eV (0.4%), where the percentages are of those energies' mean size.", "method": "Plane-wave PAW DFT in our DFT code. rev-vdW-DF2 made the structures and vibrations, from starts that learned potentials proposed, and r²SCAN+rVV10, optB88-vdW and RPBE are single points on those structures. optB88-vdW is close kin to rev-vdW-DF2, so their agreement shows little, and RPBE has no dispersion, so it binds large fragments too weakly. A star marks what is adsorbed. Each fragment is alone in its cell on a clean face, where a film that grows is crowded and rough. Energies are electronic, with no zero-point energy unless they say so. The slab is Mo66, with its lowest 30 atoms held, in a cell of 1.11 nm² by 25 Å, with a dipole correction. Its k-mesh is 2×2 shifted for structures and 3×3 for energies, which are extrapolated from a Gaussian smearing of 0.2 eV. Each energy had a search for lower electronic states. rev-vdW-DF2's also tested for a magnet, and the other methods have spin only where it found one. Wavenumbers are with the slab held still, so by the reduced mass the stretch of a bond to one of its atoms is too low, by up to about half where that atom is much the lighter. Reactants and products are each at their lowest found, and apart, from runs that aren't among those timed here. Atoms count as bonded within 1.22 times the sum of their covalent radii plus 0.1 Å, and hollows of different stacking aren't told apart.", "search": "The learned potential PET-MAD began 18 scans and 40 guesses with the bonds half made, and refined the lowest, which it also tried at 24 other places. Another learned potential climbed from 32 copies of the lowest tops. DFT tried 1 of the lowest paths, and a lower one may exist. Moves between sites and conformers are taken to be faster than the step. One calculator jumped between all these structures, which is the likely cause of any warning on its trajectory's energy.", "known_errors": ["Against 15 barriers of small molecules on Ru, Rh, Ir and NiAl, derived from measurements (three are those of functionals that match molecular beams, one of them RPBE), the mean absolute error was 0.41 eV (46% of the mean size) in rev-vdW-DF2, 0.50 (55%) in r²SCAN+rVV10, 0.35 (39%) in optB88-vdW and 0.16 (18%) in RPBE. On average rev-vdW-DF2 put the 7 from the gas 0.56 eV (77%) too low, the 5 splittings on the surface 0.29 eV (31%) too low and the 3 recombinations 0.28 eV (22%) too high. In rev-vdW-DF2, 29 differences between them of over 0.2 eV (0.87 on average) were 58% off, and 86% had the right sign. So rev-vdW-DF2 missed our pass mark (0.2 eV and 25%, with differences under 50% off and 85% right in sign). RPBE met it. Trends between faces are barely tested. No measured case had a halogen, a precursor or a large ligand, or was on Mo or a silicide.", "A random 162 steps were searched again on PET-MAD alone, about three times as hard and from another seed. In rev-vdW-DF2 its top was over 0.1 eV lower (about 14% of a typical barrier) in 24, and that much higher in 11. Only 10 of the lower ones were converged saddles that lead to the products, and those were at most 0.5 eV lower.", "As a test of the program alone, VASP made r²SCAN+rVV10 single points on the same structures for 1099 steps of smaller fragments without spin. Its barriers differed from our DFT code's by a mean 0.004 eV (0.6% of their mean size), and by at most 0.03."], "outcome": "The top is a saddle that was converged on DFT's forces, with a negative curvature along its mode. DFT relaxations from its two sides gave the structures before and after it. Those could stop at 0.05 eV/Å, so either may be a shelf and no true minimum.", "top_above_the_reactants_eV": {"rev-vdW-DF2": 1.77, "r²SCAN+rVV10": 1.99, "optB88-vdW": 1.75, "RPBE": 1.87, "range": "0.24 eV, 13% of their mean size (0.24 eV without RPBE)"}, "reaction_energy_eV": {"rev-vdW-DF2": 1.33, "r²SCAN+rVV10": 1.5, "optB88-vdW": 1.33, "RPBE": 1.43, "range": "0.17 eV, 12% of their mean size (0.17 eV without RPBE)", "signs": "agree"}, "rates": {"about": "By transition-state theory, at kT/h over the highest in free energy of the top and the two sides, with no tunnelling, diffusion or count of equivalent paths. Where two fragments meet, a constant is per site, and is to be multiplied by both coverages. The adsorbate's atoms vibrate harmonically on a rigid slab, with imaginary modes and those under 50 cm⁻¹ raised to that, which understates the entropy of what is loosely bound.", "°C": [200, 300, 400], "forward": {"rev-vdW-DF2_zero_point_change_to_the_top_eV": -0.21, "rev-vdW-DF2_prefactor_over_the_top_at_300_°C_per_s": "5.8e+12", "log10_rate_constant_per_s": {"rev-vdW-DF2": [-3.9, -1.0, 1.1], "r²SCAN+rVV10": [-6.3, -2.9, -0.5], "optB88-vdW": [-3.7, -0.7, 1.3], "RPBE": [-5.0, -1.9, 0.4], "range": [2.6, 2.2, 1.8], "range_without_RPBE": [2.6, 2.2, 1.8]}}, "backward": {"rev-vdW-DF2_zero_point_change_to_the_top_eV": -0.04, "rev-vdW-DF2_prefactor_over_the_top_at_300_°C_per_s": "1.2e+13", "log10_rate_constant_per_s": {"rev-vdW-DF2": [8.8, 9.6, 10.2], "r²SCAN+rVV10": [8.3, 9.2, 9.8], "optB88-vdW": [9.0, 9.8, 10.3], "RPBE": [8.7, 9.5, 10.1], "range": [0.7, 0.6, 0.5], "range_without_RPBE": [0.7, 0.6, 0.5]}}}, "in_rev-vdW-DF2": {"apart": {"N2H4*": "N to 1 Mo (×2)", "I*": "I to 3 Mo", "HI*": "I to 2 Mo", "NH2NH*": "N to 2 Mo; N to 1 Mo"}, "along_the_path": {"before": {"eV_against_the_top_on_the_structures_mesh": -1.55, "parting_N4–H6_Å": 1.03, "forming_H6–I7_Å": 4.2, "bonded": "N to 1 Mo (×2); I to 4 Mo"}, "top": {"eV_against_the_top_on_the_structures_mesh": 0.0, "parting_N4–H6_Å": 2.15, "forming_H6–I7_Å": 1.74, "bonded": "N to 1 Mo (×2); I to 2 Mo"}, "after": {"eV_against_the_top_on_the_structures_mesh": -0.05, "parting_N4–H6_Å": 2.97, "forming_H6–I7_Å": 1.75, "bonded": "N to 1 Mo (×2); I to 2 Mo"}}, "at_the_top": {"bonds_to_the_slab_Å": {"N1–Mo(s)": [2.25], "N4–Mo(s)": [2.06], "I7–Mo(s)": [2.85, 2.97]}, "own_bonds_Å": {"N1–H2": 1.03, "N1–H3": 1.03, "N1–N4": 1.45, "N4–H5": 1.03, "H6–I7": 1.74}, "bader_charge_e": -0.53, "bader_charges_e": {"N1": -0.75, "H2": 0.37, "H3": 0.36, "N4": -0.79, "H5": 0.35, "H6": -0.03, "I7": -0.05}, "work_function_eV": {"clean": 4.45, "with_it": 3.56}, "d_band_centre_of_the_bonded_atoms_when_clean_eV": -0.18, "largest_move_of_a_slab_atom_Å": 0.14, "wavenumbers_cm-1": "185i 50 53 96 128 164 314 351 383 474 497 549 894 1065 1181 1307 1495 1549 3252 3327 3354", "structure_Å": "N1 0.00 0.00 2.13; H2 0.85 0.57 2.29; H3 -0.08 -0.69 2.89; N4 -1.18 0.83 2.06; H5 -1.17 1.55 2.79; H6 -3.00 -0.21 2.55; I7 -4.21 -1.11 1.70; Mo(s) 0.31 -0.91 0.09; Mo(s) -1.74 1.09 0.09; Mo(s) -4.72 0.54 -0.71; Mo(s) -2.74 -1.36 -0.72"}}, "run_times": ["a search for a fragment's poses with the learned potential PET-MAD (72 atoms): 180 s on 16 vCPUs (AMD EPYC).", "a search for a step's saddles with the learned potential PET-MAD (73 atoms): 1,063 s on 16 vCPUs (AMD EPYC).", "rev-vdW-DF2 search for a saddle and its ends in our DFT code, with the learned potential PET-MAD choosing the steps (73 atoms): 386 s on 16 vCPUs (AMD EPYC).", "rev-vdW-DF2 relaxation of a slab in our DFT code (66 atoms): 29 s on 16 vCPUs (AMD EPYC).", "rev-vdW-DF2 single point on a slab in our DFT code, with a search for lower electronic states, 3 runs (66 to 73 atoms): 16 to 329 s each on 16 vCPUs (AMD EPYC).", "r²SCAN+rVV10 single point on a slab in our DFT code, with a search for lower electronic states, 2 runs (66 to 73 atoms): 117 to 349 s each on 16 vCPUs (AMD EPYC, Intel Xeon).", "optB88-vdW single point on a slab in our DFT code, with a search for lower electronic states, 2 runs (66 to 73 atoms): 36 to 69 s each on 16 vCPUs (AMD EPYC).", "RPBE single point on a slab in our DFT code, with a search for lower electronic states, 2 runs (66 to 73 atoms): 34 to 57 s each on 16 vCPUs (AMD EPYC).", "searches for saddles and their ends with a learned potential, and not DFT (73 atoms): 35 s on one shared H100.", "rev-vdW-DF2 force constants of an adsorbate by finite differences in our DFT code, 2 runs (73 atoms): 257 to 859 s each on 16 vCPUs (AMD EPYC, Intel Xeon)."]}